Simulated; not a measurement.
{"formula": "ScZr3Ru4", "space_group": "Pmmm", "property": "Bader charges", "method": {"name": "r²SCAN, with Bader's analysis of the density", "program": "our DFT code", "known_error": "In our tests on over 100 crystals, our DFT code's and VASP's mean charges of an element differed by 0.01 e in the median, and by about 0.3 e at most, in perchlorates, where our DFT code's match a calculation with all the electrons."}, "notes": ["Sites are numbered by element in the order of the structure's list, and are given only where an element's atoms differ by 0.05 e or more.", "A Bader charge is not an oxidation state: in a salt it's usually smaller, and in an alloy it also counts how the atoms share the space.", "Our own script averages the atoms' charges, and gives any maximum of the density on a bond between two like atoms of a non-metal or metalloid to those atoms.", "Electrons between the atoms, as in an electride, count as an atom's unless the density has a maximum there."], "structure": {"cell": {"a": 3.247, "b": 4.591, "c": 9.167}, "sites": [["Sc", "1a", 0, 0, 0], ["Zr", "1c", 0, 0, 0.5], ["Zr", "2r", 0, 0.5, 0.2448], ["Ru", "1f", 0.5, 0.5, 0], ["Ru", "1h", 0.5, 0.5, 0.5], ["Ru", "2s", 0.5, 0, 0.2529]], "relaxed_in": "r²SCAN", "starting_structure": "a calculated one from the Alexandria database"}, "values": {"mean_charges_e": {"Sc": 1.54, "Zr": 1.55, "Ru": -1.55}, "charges_of_unlike_sites_e": {"Ru1": -1.59, "Ru2": -1.5, "Ru3": -1.55}, "mean_basin_volumes_Å3": {"Sc": 10.1, "Zr": 13.0, "Ru": 21.9}}, "ground_state": {"method": "r²SCAN", "program": "our DFT code", "energy_above_hull_meV_per_atom": 1, "magnetic_order": "none"}, "run_times": {"this_property": ["Our DFT code, r²SCAN single point with Bader charges (8 atoms, 616 k-points): 34 s on 4 vCPUs (AMD EPYC)."]}}